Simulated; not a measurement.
{"formula": "Mg2Zn15Al2", "space_group": "R-3m", "property": "plasma frequency and Fermi velocity", "method": {"name": "r²SCAN", "program": "The DFT code and BoltzTraP2 26.3.1", "known_error": "In our tests on 28 metals, its plasma frequencies missed the measured ones by 13% in the median and were mostly too high, most of all in the magnets Fe and FeSn, at 1.7 and 2.6 times the measured."}, "notes": ["BoltzTraP2 interpolated the bands from 1572 irreducible k-points. The sums over the Fermi surface are at 300 K, without spin–orbit coupling. The plasma frequency is Drude's, unscreened. All electrons are taken to have one mean free path λ, which isn't calculated. Correlations that make electrons heavier are left out."], "values": {"plasma_frequency_eV": 5.45, "rms_fermi_velocity_1e5_m_per_s": 8.24, "resistivity_times_mean_free_path_1e-16_ohm_m2": 15.0, "lowest_plasma_frequency_eV": 5.4, "highest_plasma_frequency_eV": 5.47, "resistivity_times_mean_free_path_along_best_axis_1e-16_ohm_m2": 14.5, "resistivity_times_mean_free_path_along_worst_axis_1e-16_ohm_m2": 15.2}, "structure": {"cell": {"a": 8.81, "c": 13.121}, "sites": [["Mg", "6c", 0, 0, 0.3665], ["Zn", "9d", 0.5, 0, 0.5], ["Zn", "18f", 0.3139, 0, 0], ["Zn", "18h", 0.1647, 0.8353, 0.4907], ["Al", "6c", 0, 0, 0.0991]], "relaxed_in": "r²SCAN", "starting_structure": "a calculated one from the Alexandria database"}, "ground_state": {"method": "r²SCAN", "program": "dft", "energy_above_hull_meV_per_atom": 42, "magnetic_order": "none"}, "notes_on_the_results": {"notes": ["The plasma frequency is 5.47 eV in the ab plane and 5.40 along c, with a root mean square of 5.45. On their own k-mesh, these sums have 0.26 states per eV and atom at the Fermi level.", "The resistivity times λ is 15.2 × 10⁻¹⁶ Ω m² in the ab plane and 14.5 along c, with a harmonic mean of 15.0."]}, "run_times": {"this_property": ["r²SCAN single point with band energies, 9 runs (19 atoms, 175 k-points): from 10 s (bands at 44 k-points) to 91 s (bands at 1,572 k-points) on 16 vCPUs (AMD EPYC), summing to 5.8 min.", "BoltzTraP2, band interpolation and Boltzmann transport, 5 runs (19 atoms, 7 bands): from 6 s (44 irreducible k-points) to 28 s (1,572 irreducible k-points) on 4 vCPUs, summing to 59 s.", "Together these used 98 vCPU-minutes."]}}